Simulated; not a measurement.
{"formula": "MgZn2S3", "space_group": "Imm2", "property": "elastic stiffness", "method": {"name": "r²SCAN, from the stresses under strains of about 1% with the atoms relaxed, at 0 K", "program": "dft", "known_error": "In our tests of r²SCAN on semiconductors and insulators without moments, the bulk modulus was typically 6% from the measured one (167 crystals), and the shear modulus 4%, mostly too high (57)."}, "notes": ["The constants are the independent ones, in Voigt's notation, with x along a and y in the plane of a and b.", "The first three moduli are a polycrystal's, as Hill's means of Reuss's and Voigt's bounds, and they give the sound speeds and the Debye temperature. The hydrostatic bulk modulus is a single crystal's, in the limit of zero pressure. The minimum conductivity is Cahill's estimate of what vibrations alone would carry in the same solid fully disordered, at high temperature, and isn't the crystal's.", "An elastically stable crystal can still have unstable vibrations.", "The remaining notes are on the crystal's structure and ground state.", "The gap in r²SCAN is typically 20 to 30% too narrow, by our tests."], "structure": {"cell": {"a": 3.869, "b": 11.63, "c": 5.489}, "sites": [["Mg", "2a", 0, 0, 0], ["Zn", "4d", 0, 0.3315, 0.001], ["S", "2b", 0, 0.5, 0.2335], ["S", "4d", 0, 0.1716, 0.2585]], "relaxed_in": "r²SCAN", "starting_structure": "a calculated one from the Alexandria database"}, "values": {"bulk_modulus_GPa": 71.4, "shear_modulus_GPa": 29.1, "young_modulus_GPa": 76.9, "poisson_ratio": 0.32, "elastically_stable": true, "elastic_constants_GPa": {"C11": 120, "C12": 34.4, "C13": 58.5, "C22": 119, "C23": 61.0, "C33": 95.5, "C44": 41.3, "C55": 40.5, "C66": 16.7}, "density_g_per_cm3": 3.38, "hydrostatic_bulk_modulus_GPa": 71.4, "bulk_modulus_bounds_GPa": [71.4, 71.4], "shear_modulus_bounds_GPa": [26.4, 31.8], "universal_anisotropy_index": 1.0, "bulk_over_shear_modulus": 2.45, "young_moduli_along_x_y_z_GPa": [84.1, 80.3, 49.1], "linear_compressibilities_along_x_y_z_per_TPa": [4.77, 4.67, 4.57], "longitudinal_sound_speed_km_per_s": 5.71, "transverse_sound_speed_km_per_s": 2.94, "mean_sound_speed_km_per_s": 3.29, "debye_temperature_K": 357, "minimum_lattice_thermal_conductivity_W_per_m_K": 0.86}, "ground_state": {"method": "r²SCAN", "program": "dft", "energy_above_hull_meV_per_atom": 21, "magnetic_order": "none"}, "run_times": {"this_property": ["r²SCAN relaxation in a fixed cell for the elastic constants, 7 runs (6 atoms, 144 k-points): from 8 s (1 step) to 25 s (4 steps) on 4 vCPUs (AMD EPYC), summing to 2.4 min."]}}